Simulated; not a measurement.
{"series": "exchange with a surface group, as the crystal changes (reaction: NH₃(g) + CH₃* → NH₂* + CH₄(g); face: (11-20); cover of the other sites: none; other atom's group: H)", "what_changes": "the crystal", "about": "These values are gathered from the members' own records, and the series may have further members that aren't given here. A pair of members is compared in the methods that have both. The methods disagree on it if two put it in opposite orders, each by more than any stated margin, and it's otherwise too close to tell if one is within that margin. Signs are counted likewise. A percentage is null where the mean size is within the margin. Agreement between methods doesn't show that they're right.", "quantities": [{"quantity": "the largest rise on the whole way from the reactants to the products, any desorption included, in eV", "methods_and_checks": ["Plane-wave PAW DFT on slabs in the DFT code, with no zero-point terms. A learned potential proposed the structures, r²SCAN+rVV10 converged them, and any other method is a single point on those. This sort of step hasn't been checked against measurements. Where 17 of our saddles' energies from the gas were set against experiments, mostly for small molecules on silicon and metals, r²SCAN+rVV10 was off by 0.38 eV on average (70% of their mean size), and too low in 16. On the same structures the error was 0.30 eV (55%) in rev-vdW-DF2, 0.28 eV (51%) in RPBE. RPBE has no dispersion term, so can put a state that dispersion binds, as it does a large adsorbed molecule, far too high. The methods' agreement is therefore also counted without it."], "members": [{"member": "GaN, at a surface Ga atom", "note": "Its own record lists a doubt. Its largest rise ends at a product far above its lowest. In its lowest product the fragment is on a neighbouring Ga atom, and the group's own site is bare, so the reaction energy includes any difference between those sites.", "r²SCAN+rVV10": 2.01, "HSE06-D3(BJ)": 2.09, "rev-vdW-DF2": 1.81, "RPBE": 1.75, "ωB97M-V": 2.06}, {"member": "InN, at a surface In atom", "note": "Its own record lists a doubt. In its lowest product the fragment is on a neighbouring In atom, and the group's own site is bare, so the reaction energy includes any difference between those sites.", "r²SCAN+rVV10": 1.7, "HSE06-D3(BJ)": 1.81, "rev-vdW-DF2": 1.65, "RPBE": 1.7, "ωB97M-V": 1.93}], "agreement": {"margin": 0.03, "all methods but RPBE": {"on_each_member's_sign": {"agree": 2, "disagree": 0}, "on_each_pair's_order": {"agree": 1, "disagree": 0}}, "all methods": {"on_each_member's_sign": {"agree": 2, "disagree": 0}, "on_each_pair's_order": {"agree": 1, "disagree": 0}}, "HSE06-D3(BJ) against r²SCAN+rVV10": {"on_each_member's_sign": {"agree": 2, "disagree": 0}, "on_each_pair's_order": {"agree": 1, "disagree": 0}, "mean_difference": 0.095, "mean_absolute_difference_as_percent_of_the_mean_size": 5.1, "mean_absolute_difference_in_changes_between_members_as_percent_of_their_mean_size": 9.7}, "rev-vdW-DF2 against r²SCAN+rVV10": {"on_each_member's_sign": {"agree": 2, "disagree": 0}, "on_each_pair's_order": {"agree": 1, "disagree": 0}, "mean_difference": -0.125, "mean_absolute_difference_as_percent_of_the_mean_size": 6.7, "mean_absolute_difference_in_changes_between_members_as_percent_of_their_mean_size": 48.4}, "ωB97M-V against r²SCAN+rVV10": {"on_each_member's_sign": {"agree": 2, "disagree": 0}, "on_each_pair's_order": {"agree": 1, "disagree": 0}, "mean_difference": 0.14, "mean_absolute_difference_as_percent_of_the_mean_size": 7.5, "mean_absolute_difference_in_changes_between_members_as_percent_of_their_mean_size": 58.1}, "RPBE against r²SCAN+rVV10": {"on_each_member's_sign": {"agree": 2, "disagree": 0}, "on_each_pair's_order": {"agree": 1, "disagree": 0}, "mean_difference": -0.13, "mean_absolute_difference_as_percent_of_the_mean_size": 7.0, "mean_absolute_difference_in_changes_between_members_as_percent_of_their_mean_size": 83.9}}}, {"quantity": "the adsorption energy, in eV", "methods_and_checks": ["Plane-wave PAW DFT on slabs in the DFT code, with no zero-point terms. A learned potential proposed the structures, r²SCAN+rVV10 converged them, and any other method is a single point on those. This sort of step hasn't been checked against measurements. Where 17 of our saddles' energies from the gas were set against experiments, mostly for small molecules on silicon and metals, r²SCAN+rVV10 was off by 0.38 eV on average (70% of their mean size), and too low in 16. On the same structures the error was 0.30 eV (55%) in rev-vdW-DF2, 0.28 eV (51%) in RPBE. RPBE has no dispersion term, so can put a state that dispersion binds, as it does a large adsorbed molecule, far too high. The methods' agreement is therefore also counted without it."], "members": [{"member": "GaN, at a surface Ga atom", "note": "Its own record lists a doubt. Its largest rise ends at a product far above its lowest. In its lowest product the fragment is on a neighbouring Ga atom, and the group's own site is bare, so the reaction energy includes any difference between those sites.", "r²SCAN+rVV10": -1.82, "HSE06-D3(BJ)": -1.78, "rev-vdW-DF2": -1.62, "RPBE": -1.03, "ωB97M-V": -1.79}, {"member": "InN, at a surface In atom", "note": "Its own record lists a doubt. In its lowest product the fragment is on a neighbouring In atom, and the group's own site is bare, so the reaction energy includes any difference between those sites.", "r²SCAN+rVV10": -1.59, "HSE06-D3(BJ)": -1.56, "rev-vdW-DF2": -1.4, "RPBE": -0.86, "ωB97M-V": -1.61}], "agreement": {"margin": 0.03, "all methods but RPBE": {"on_each_member's_sign": {"agree": 2, "disagree": 0}, "on_each_pair's_order": {"agree": 1, "disagree": 0}}, "all methods": {"on_each_member's_sign": {"agree": 2, "disagree": 0}, "on_each_pair's_order": {"agree": 1, "disagree": 0}}, "HSE06-D3(BJ) against r²SCAN+rVV10": {"on_each_member's_sign": {"agree": 2, "disagree": 0}, "on_each_pair's_order": {"agree": 1, "disagree": 0}, "mean_difference": 0.035, "mean_absolute_difference_as_percent_of_the_mean_size": 2.1, "mean_absolute_difference_in_changes_between_members_as_percent_of_their_mean_size": 4.3}, "rev-vdW-DF2 against r²SCAN+rVV10": {"on_each_member's_sign": {"agree": 2, "disagree": 0}, "on_each_pair's_order": {"agree": 1, "disagree": 0}, "mean_difference": 0.195, "mean_absolute_difference_as_percent_of_the_mean_size": 11.4, "mean_absolute_difference_in_changes_between_members_as_percent_of_their_mean_size": 4.3}, "ωB97M-V against r²SCAN+rVV10": {"on_each_member's_sign": {"agree": 2, "disagree": 0}, "on_each_pair's_order": {"agree": 1, "disagree": 0}, "mean_difference": 0.005, "mean_absolute_difference_as_percent_of_the_mean_size": 1.5, "mean_absolute_difference_in_changes_between_members_as_percent_of_their_mean_size": 21.7}, "RPBE against r²SCAN+rVV10": {"on_each_member's_sign": {"agree": 2, "disagree": 0}, "on_each_pair's_order": {"agree": 1, "disagree": 0}, "mean_difference": 0.76, "mean_absolute_difference_as_percent_of_the_mean_size": 44.6, "mean_absolute_difference_in_changes_between_members_as_percent_of_their_mean_size": 26.1}}}, {"quantity": "the reaction energy, in eV", "methods_and_checks": ["Plane-wave PAW DFT on slabs in the DFT code, with no zero-point terms. A learned potential proposed the structures, r²SCAN+rVV10 converged them, and any other method is a single point on those. This sort of step hasn't been checked against measurements. Where 17 of our saddles' energies from the gas were set against experiments, mostly for small molecules on silicon and metals, r²SCAN+rVV10 was off by 0.38 eV on average (70% of their mean size), and too low in 16. On the same structures the error was 0.30 eV (55%) in rev-vdW-DF2, 0.28 eV (51%) in RPBE. RPBE has no dispersion term, so can put a state that dispersion binds, as it does a large adsorbed molecule, far too high. The methods' agreement is therefore also counted without it."], "members": [{"member": "GaN, at a surface Ga atom", "note": "Its own record lists a doubt. Its largest rise ends at a product far above its lowest. In its lowest product the fragment is on a neighbouring Ga atom, and the group's own site is bare, so the reaction energy includes any difference between those sites.", "r²SCAN+rVV10": -0.62, "HSE06-D3(BJ)": -0.57, "rev-vdW-DF2": -0.57, "RPBE": -0.54, "ωB97M-V": -0.58}, {"member": "InN, at a surface In atom", "note": "Its own record lists a doubt. In its lowest product the fragment is on a neighbouring In atom, and the group's own site is bare, so the reaction energy includes any difference between those sites.", "r²SCAN+rVV10": -0.44, "HSE06-D3(BJ)": -0.33, "rev-vdW-DF2": -0.42, "RPBE": -0.34, "ωB97M-V": -0.35}], "agreement": {"margin": 0.03, "all methods but RPBE": {"on_each_member's_sign": {"agree": 2, "disagree": 0}, "on_each_pair's_order": {"agree": 1, "disagree": 0}}, "all methods": {"on_each_member's_sign": {"agree": 2, "disagree": 0}, "on_each_pair's_order": {"agree": 1, "disagree": 0}}, "HSE06-D3(BJ) against r²SCAN+rVV10": {"on_each_member's_sign": {"agree": 2, "disagree": 0}, "on_each_pair's_order": {"agree": 1, "disagree": 0}, "mean_difference": 0.08, "mean_absolute_difference_as_percent_of_the_mean_size": 15.1, "mean_absolute_difference_in_changes_between_members_as_percent_of_their_mean_size": 33.3}, "rev-vdW-DF2 against r²SCAN+rVV10": {"on_each_member's_sign": {"agree": 2, "disagree": 0}, "on_each_pair's_order": {"agree": 1, "disagree": 0}, "mean_difference": 0.035, "mean_absolute_difference_as_percent_of_the_mean_size": 6.6, "mean_absolute_difference_in_changes_between_members_as_percent_of_their_mean_size": 16.7}, "ωB97M-V against r²SCAN+rVV10": {"on_each_member's_sign": {"agree": 2, "disagree": 0}, "on_each_pair's_order": {"agree": 1, "disagree": 0}, "mean_difference": 0.065, "mean_absolute_difference_as_percent_of_the_mean_size": 12.3, "mean_absolute_difference_in_changes_between_members_as_percent_of_their_mean_size": 27.8}, "RPBE against r²SCAN+rVV10": {"on_each_member's_sign": {"agree": 2, "disagree": 0}, "on_each_pair's_order": {"agree": 1, "disagree": 0}, "mean_difference": 0.09, "mean_absolute_difference_as_percent_of_the_mean_size": 17.0, "mean_absolute_difference_in_changes_between_members_as_percent_of_their_mean_size": 11.1}}}]}